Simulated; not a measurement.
{"fragment": "cyclo[CH2CH2CH2CH2CH2CH2]", "formula": "C6H12", "face": "Co(0001)", "about": "Part of a network of reactions for the thermal atomic layer deposition of Co on itself. The slab was cut from the crystal at rev-vdW-DF2's lattice (a = 2.478, c = 4.003 Å), and is 6.0 Å thick, with its lowest 50% of atoms held. It's a magnet in rev-vdW-DF2, with up to 1.7 μB on an atom, and the learned potentials that proposed its structures take no spin. In rev-vdW-DF2's tests of this slab with Cl, CO and an adatom, a finer k-mesh than the energies' moved an energy of adsorption by up to 0.02 eV (1.2%), a wider cell (where the site was the same) by 0.01 eV (0.7%), and more held layers by 0.02 eV (0.9%), where the percentages are of those energies' mean size. r²SCAN+rVV10 makes the clean slab a stronger magnet than rev-vdW-DF2 does (1.80 μB an atom against 1.67), and can stand apart on it: counted from CH₄ and H₂, it puts a C atom 0.67 eV higher, against at most 0.13 on the pure metals without spin.", "method": "Plane-wave PAW DFT. rev-vdW-DF2 made the structures and vibrations, from starts that learned potentials proposed, and r²SCAN+rVV10, optB88-vdW and RPBE are single points on those structures. optB88-vdW is close kin to rev-vdW-DF2, so their agreement shows little, and RPBE has no dispersion, so it binds large fragments too weakly. A star marks what is adsorbed. Each fragment is alone in its cell on a clean face, where a film that grows is crowded and rough. Energies are electronic, with no zero-point energy unless they say so. The slab is Co64, with its lowest 32 atoms held, in a cell of 0.85 nm² by 25 Å, with a dipole correction. Its k-mesh is 2×2 shifted for structures and 3×3 shifted for energies, which are extrapolated from a Gaussian smearing of 0.2 eV. Each energy had a search for lower electronic states. rev-vdW-DF2's also tested for a magnet, and the other methods have spin only where it found one. Free molecules and solids were relaxed in rev-vdW-DF2 too, in cells and meshes of their own, and each method has one cutoff for them and the slab. Atoms count as bonded within 1.22 times the sum of their covalent radii plus 0.1 Å, and hollows of different stacking aren't told apart. Wavenumbers are with the slab held still, so by the reduced mass the stretch of a bond to one of its atoms is too low, by up to about half where that atom is much the lighter.", "search": "The learned potential PET-MAD relaxed 112 starts, which were made by docking it at random sites. It then tried 96 changes to the lowest. Another learned potential relaxed 144 more starts. DFT relaxed 5 of the proposed structures.", "known_errors": ["Against 9 binding energies of H, O and small molecules on Ru, Rh and Ir, derived from measurements, the mean absolute error was 0.33 eV (29% of the mean size) in rev-vdW-DF2, 0.49 (43%) in r²SCAN+rVV10, 0.33 (29%) in optB88-vdW and 0.29 (25%) in RPBE. In rev-vdW-DF2, all of them were too strong. RPBE's error is mostly that of NH₃ and two alkanes, which it binds too weakly or not at all. In rev-vdW-DF2, 7 differences between them of over 0.2 eV (0.61 on average) were 25% off, and 100% had the right sign. So rev-vdW-DF2 missed our pass mark (0.2 eV and 25%, with differences under 50% off and 85% right in sign). Trends between faces are barely tested. No measured case had a halogen, a precursor or a large ligand, or was on Mo or a compound.", "A random 75 early fragments were searched again, about three times as hard and from another seed. In rev-vdW-DF2 that found a state over 0.1 eV lower (3% of a mean formation energy) in 6 of them, by at most 0.8 eV. The larger ones among them had had about 50 to 65 starts on PET-MAD, where later ones have 112."], "adsorption_energy_eV": {"reaction": "cyclo[CH2CH2CH2CH2CH2CH2](g) → cyclo[CH2CH2CH2CH2CH2CH2]*", "rev-vdW-DF2": -0.58, "r²SCAN+rVV10": -0.69, "optB88-vdW": -0.69, "RPBE": 0.38, "range": "1.07 eV, 183% of their mean size (0.11 eV without RPBE)", "signs": "differ, but only by RPBE's"}, "formation_energy_eV": {"reaction": "6 CH4(g) → cyclo[CH2CH2CH2CH2CH2CH2]* + 6 H2(g)", "rev-vdW-DF2": 3.23, "r²SCAN+rVV10": 3.66, "optB88-vdW": 3.13, "RPBE": 5.1, "range": "1.97 eV, 52% of their mean size (0.53 eV without RPBE)", "signs": "agree"}, "desorption": {"about": "Whole, by detailed balance with an ideal gas, assuming that every collision sticks with no barrier, on 15 sites a nm². It may react sooner. The adsorbate's atoms vibrate harmonically on a rigid slab, with imaginary modes and those under 50 cm⁻¹ raised to that, which understates the entropy of what is loosely bound.", "°C": [200, 300, 400], "rev-vdW-DF2_zero_point_change_on_adsorbing_eV": -0.06, "free_energy_of_adsorption_at_10_Pa_eV": {"rev-vdW-DF2": [0.49, 0.71, 0.93], "r²SCAN+rVV10": [0.38, 0.6, 0.82], "optB88-vdW": [0.38, 0.6, 0.82]}, "log10_rate_constant_per_s": {"rev-vdW-DF2": [9.1, 10.2, 10.8], "r²SCAN+rVV10": [8.0, 9.2, 10.0], "optB88-vdW": [8.0, 9.2, 10.0], "range": [1.1, 1.0, 0.8]}, "unbound_at_this_structure_or_too_weakly_bound_for_a_rate_in": ["RPBE"]}, "in_rev-vdW-DF2": {"bonded": "no bond to the slab", "bonds_to_the_slab_Å": "none, and the nearest contact is 2.17 Å", "own_bonds_Å": {"C1–C4": 1.53, "C4–C7": 1.53, "C7–C10": 1.53, "C10–C13": 1.53, "C1–C16": 1.53, "C13–C16": 1.53}, "bader_charge_e": -0.02, "bader_charges_e": {"C1": 0.04, "C4": 0.04, "C7": 0.04, "C10": 0.04, "C13": 0.04, "C16": 0.04}, "work_function_eV": {"clean": 5.21, "with_it": 4.43}, "moment_of_the_cell_μB": {"clean": 106.89, "with_it": 106.79}, "largest_move_of_a_slab_atom_Å": 0.02, "wavenumbers_cm-1": "40 49 51 76 78 82 232 232 368 423 424 499 752 753 793 853 854 867 867 1005 1010 1020 1021 1084 1094 1122 1198 1198 1242 1243 1278 1301 1302 1305 1339 1339 1374 1375 1385 1420 1420 1436 2670 2672 2694 2904 2904 2908 2943 2944 2945 2958 2959 2960", "structure_Å": "C1 0.00 0.00 3.74; H2 0.08 -0.05 4.84; H3 0.89 -0.51 3.33; C4 -1.27 -0.72 3.30; H5 -1.27 -0.78 2.18; H6 -1.27 -1.77 3.63; C7 -2.54 -0.01 3.74; H8 -2.62 -0.06 4.84; H9 -3.43 -0.52 3.34; C10 -2.54 1.46 3.31; H11 -3.45 1.98 3.64; H12 -2.59 1.49 2.18; C13 -1.28 2.20 3.75; H14 -1.28 3.23 3.35; H15 -1.28 2.29 4.85; C16 -0.01 1.46 3.30; H17 0.90 1.99 3.64; H18 0.04 1.50 2.18"}, "run_times": ["a search for a fragment's poses with the learned potential PET-MAD (82 atoms): 908 s on 16 vCPUs (Intel Xeon).", "relaxations with a learned potential, and not DFT (82 atoms): 25 s on one shared H100.", "rev-vdW-DF2 relaxation of a slab, 6 runs (64 to 82 atoms): 82 to 1,512 s each on 16 vCPUs (AMD EPYC, Intel Xeon).", "rev-vdW-DF2 single point on a slab, with a search for lower electronic states, 3 runs (64 to 82 atoms): 125 to 431 s each on 16 vCPUs (AMD EPYC, Intel Xeon).", "r²SCAN+rVV10 single point on a slab, with a search for lower electronic states, 2 runs (64 to 82 atoms): 301 to 677 s each on 16 vCPUs (AMD EPYC, Intel Xeon).", "optB88-vdW single point on a slab, with a search for lower electronic states, 2 runs (64 to 82 atoms): 136 to 354 s each on 16 vCPUs (AMD EPYC, Intel Xeon).", "RPBE single point on a slab, with a search for lower electronic states, 2 runs (64 to 82 atoms): 103 to 281 s each on 16 vCPUs (AMD EPYC, Intel Xeon).", "rev-vdW-DF2 force constants of an adsorbate by finite differences in the DFT code, 3 runs (82 atoms): 661 to 1,816 s each on 16 vCPUs (AMD EPYC, Intel Xeon)."]}